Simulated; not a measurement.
{"series": "Responses to fields and strains: Fluorite oxides with 1 Ba on cation sites and 1 anion vacancy, in a cell of 32 formula units, as a (111) film at +3% strain", "what_changes": "the host", "about": "These values are gathered from the members' own records, and the series may have further members that aren't given here. A pair of members is compared in the methods that have both. The methods disagree on it if two put it in opposite orders, each by more than any stated margin, and it's otherwise too close to tell if one is within that margin. Signs are counted likewise. A percentage is null where the mean size is within the margin. Agreement between methods doesn't show that they're right.", "quantities": [{"quantity": "the polar phase's static permittivity normal to the film", "methods_and_checks": ["DFT, for one domain at 0 K, from structures that the learned potential PET-MAD proposed. Each functional has its own relaxations. Against measurements, the static permittivity of stress-free cells in r²SCAN+rVV10 had errors of −31 to +145% (8 values) in HfO2 and its alloys and −11 to +27% (6 values) in ZrO2 and its alloys."], "members": [{"member": "Hf0.5Zr0.5O2", "r²SCAN+rVV10": 25.5, "r²SCAN": 27.7, "PBEsol": 27.1, "LDA": 25.3}, {"member": "HfO2", "r²SCAN+rVV10": 23.0, "r²SCAN": 25.8, "PBEsol": 24.8, "LDA": 22.8}, {"member": "ZrO2", "r²SCAN+rVV10": 29.5, "r²SCAN": 32.1, "PBEsol": 31.2, "LDA": 29.1}], "agreement": {"margin": 0.3, "all methods": {"on_each_member's_sign": {"agree": 3, "disagree": 0}, "on_each_pair's_order": {"agree": 3, "disagree": 0}}, "r²SCAN against r²SCAN+rVV10": {"on_each_member's_sign": {"agree": 3, "disagree": 0}, "on_each_pair's_order": {"agree": 3, "disagree": 0}, "mean_difference": 2.53, "mean_absolute_difference_as_percent_of_the_mean_size": 9.7, "mean_absolute_difference_in_changes_between_members_as_percent_of_their_mean_size": 9.2}, "PBEsol against r²SCAN+rVV10": {"on_each_member's_sign": {"agree": 3, "disagree": 0}, "on_each_pair's_order": {"agree": 3, "disagree": 0}, "mean_difference": 1.7, "mean_absolute_difference_as_percent_of_the_mean_size": 6.5, "mean_absolute_difference_in_changes_between_members_as_percent_of_their_mean_size": 3.1}, "LDA against r²SCAN+rVV10": {"on_each_member's_sign": {"agree": 3, "disagree": 0}, "on_each_pair's_order": {"agree": 3, "disagree": 0}, "mean_difference": -0.267, "mean_absolute_difference_as_percent_of_the_mean_size": 1.0, "mean_absolute_difference_in_changes_between_members_as_percent_of_their_mean_size": 3.1}}}, {"quantity": "the polar phase's e33, in C/m²", "methods_and_checks": ["DFT, for one domain at 0 K, from structures that the learned potential PET-MAD proposed. Each functional has its own relaxations. Signs are for an axis along the polarisation, as counted from the fluorite structure. This quantity wasn't checked against measurements in HfO2 or ZrO2."], "members": [{"member": "Hf0.5Zr0.5O2", "r²SCAN+rVV10": -1.86, "r²SCAN": -2.8, "PBEsol": -1.78, "LDA": -1.54}, {"member": "HfO2", "r²SCAN+rVV10": -2.28, "r²SCAN": -3.15, "PBEsol": -2.3, "LDA": -1.54}, {"member": "ZrO2", "r²SCAN+rVV10": -1.86, "r²SCAN": -2.38, "PBEsol": -1.81, "LDA": -1.67}], "agreement": {"margin": 0.015, "all methods": {"on_each_member's_sign": {"agree": 3, "disagree": 0}, "on_each_pair's_order": {"agree": 0, "disagree": 2, "too_close_to_tell": 1}}, "r²SCAN against r²SCAN+rVV10": {"on_each_member's_sign": {"agree": 3, "disagree": 0}, "on_each_pair's_order": {"agree": 2, "disagree": 0, "too_close_to_tell": 1}, "mean_difference": -0.777, "mean_absolute_difference_as_percent_of_the_mean_size": 38.8, "mean_absolute_difference_in_changes_between_members_as_percent_of_their_mean_size": 100.0}, "PBEsol against r²SCAN+rVV10": {"on_each_member's_sign": {"agree": 3, "disagree": 0}, "on_each_pair's_order": {"agree": 2, "disagree": 0, "too_close_to_tell": 1}, "mean_difference": 0.0367, "mean_absolute_difference_as_percent_of_the_mean_size": 2.5, "mean_absolute_difference_in_changes_between_members_as_percent_of_their_mean_size": 23.8}, "LDA against r²SCAN+rVV10": {"on_each_member's_sign": {"agree": 3, "disagree": 0}, "on_each_pair's_order": {"agree": 0, "disagree": 1, "too_close_to_tell": 2}, "mean_difference": 0.417, "mean_absolute_difference_as_percent_of_the_mean_size": 20.8, "mean_absolute_difference_in_changes_between_members_as_percent_of_their_mean_size": 131.0}}}, {"quantity": "the polar phase's d33 with its plane clamped, in pm/V", "methods_and_checks": ["DFT, for one domain at 0 K, from structures that the learned potential PET-MAD proposed. Each functional has its own relaxations. Signs are for an axis along the polarisation, as counted from the fluorite structure. This quantity wasn't checked against measurements in HfO2 or ZrO2."], "members": [{"member": "Hf0.5Zr0.5O2", "r²SCAN+rVV10": -0.93, "r²SCAN": -2.45, "PBEsol": -0.53, "LDA": 0.38}, {"member": "HfO2", "r²SCAN+rVV10": -1.64, "r²SCAN": -4.1, "PBEsol": -1.47, "LDA": -0.01}, {"member": "ZrO2", "r²SCAN+rVV10": 0.37, "r²SCAN": 0.15, "PBEsol": 0.93, "LDA": 1.96}], "agreement": {"margin": 0.05, "all methods": {"on_each_member's_sign": {"agree": 1, "disagree": 1, "too_close_to_tell": 1}, "on_each_pair's_order": {"agree": 3, "disagree": 0}}, "r²SCAN against r²SCAN+rVV10": {"on_each_member's_sign": {"agree": 3, "disagree": 0}, "on_each_pair's_order": {"agree": 3, "disagree": 0}, "mean_difference": -1.4, "mean_absolute_difference_as_percent_of_the_mean_size": 142.9, "mean_absolute_difference_in_changes_between_members_as_percent_of_their_mean_size": 111.4}, "PBEsol against r²SCAN+rVV10": {"on_each_member's_sign": {"agree": 3, "disagree": 0}, "on_each_pair's_order": {"agree": 3, "disagree": 0}, "mean_difference": 0.377, "mean_absolute_difference_as_percent_of_the_mean_size": 38.4, "mean_absolute_difference_in_changes_between_members_as_percent_of_their_mean_size": 19.4}, "LDA against r²SCAN+rVV10": {"on_each_member's_sign": {"agree": 1, "disagree": 1, "too_close_to_tell": 1}, "on_each_pair's_order": {"agree": 3, "disagree": 0}, "mean_difference": 1.51, "mean_absolute_difference_as_percent_of_the_mean_size": 154.1, "mean_absolute_difference_in_changes_between_members_as_percent_of_their_mean_size": 15.9}}}, {"quantity": "the tetragonal phase's static permittivity normal to the film, with its fourfold axis at about 55° to the film's normal", "methods_and_checks": ["DFT, for one domain at 0 K, from structures that the learned potential PET-MAD proposed. Each functional has its own relaxations. Against measurements, the static permittivity of stress-free cells in r²SCAN+rVV10 had errors of −31 to +145% (8 values) in HfO2 and its alloys and −11 to +27% (6 values) in ZrO2 and its alloys."], "members": [{"member": "Hf0.5Zr0.5O2", "note": "In every method the tetragonal cell has distorted with the cell's own period, and only 7 to 22% of the Hf and Zr that could have eight bonds keep them. That can halve its permittivity.", "r²SCAN+rVV10": 24.6, "r²SCAN": 25.0, "PBEsol": 25.9, "LDA": 24.5}, {"member": "HfO2", "note": "In every method the tetragonal cell has distorted with the cell's own period, and only 11 to 22% of the Hf and Zr that could have eight bonds keep them. That can halve its permittivity.", "r²SCAN+rVV10": 23.0, "r²SCAN": 23.0, "PBEsol": 24.5, "LDA": 22.5}, {"member": "ZrO2", "note": "In every method the tetragonal cell has distorted with the cell's own period, and only 7 to 22% of the Hf and Zr that could have eight bonds keep them. That can halve its permittivity. The tetragonal phase's ions don't respond linearly to fields of ±1 MV/cm in r²SCAN+rVV10, so its linear values may hold only for much smaller ones.", "r²SCAN+rVV10": 27.1, "r²SCAN": 25.9, "PBEsol": 26.7, "LDA": 25.7}], "agreement": {"margin": 0.3, "all methods": {"on_each_member's_sign": {"agree": 3, "disagree": 0}, "on_each_pair's_order": {"agree": 3, "disagree": 0}}, "r²SCAN against r²SCAN+rVV10": {"on_each_member's_sign": {"agree": 3, "disagree": 0}, "on_each_pair's_order": {"agree": 3, "disagree": 0}, "mean_difference": -0.267, "mean_absolute_difference_as_percent_of_the_mean_size": 2.1, "mean_absolute_difference_in_changes_between_members_as_percent_of_their_mean_size": 39.0}, "PBEsol against r²SCAN+rVV10": {"on_each_member's_sign": {"agree": 3, "disagree": 0}, "on_each_pair's_order": {"agree": 3, "disagree": 0}, "mean_difference": 0.8, "mean_absolute_difference_as_percent_of_the_mean_size": 4.3, "mean_absolute_difference_in_changes_between_members_as_percent_of_their_mean_size": 46.3}, "LDA against r²SCAN+rVV10": {"on_each_member's_sign": {"agree": 3, "disagree": 0}, "on_each_pair's_order": {"agree": 3, "disagree": 0}, "mean_difference": -0.667, "mean_absolute_difference_as_percent_of_the_mean_size": 2.7, "mean_absolute_difference_in_changes_between_members_as_percent_of_their_mean_size": 31.7}}}, {"quantity": "the monoclinic phase's static permittivity normal to the film, with its long axis (when stress-free) at about 55° to the film's normal, its twofold axis at about 55° to the film's normal and the normal within its obtuse angle", "methods_and_checks": ["DFT, for one domain at 0 K, from structures that the learned potential PET-MAD proposed. Each functional has its own relaxations. Against measurements, the static permittivity of stress-free cells in r²SCAN+rVV10 had errors of −31 to +145% (8 values) in HfO2 and its alloys and −11 to +27% (6 values) in ZrO2 and its alloys."], "members": [{"member": "Hf0.5Zr0.5O2", "r²SCAN+rVV10": 20.7, "r²SCAN": 21.1, "PBEsol": 21.6, "LDA": 20.4}, {"member": "HfO2", "r²SCAN+rVV10": 19.3, "r²SCAN": 19.7, "PBEsol": 20.3, "LDA": 19.3}, {"member": "ZrO2", "r²SCAN+rVV10": 22.2, "r²SCAN": 22.6, "PBEsol": 23.0, "LDA": 21.5}], "agreement": {"margin": 0.2, "all methods": {"on_each_member's_sign": {"agree": 3, "disagree": 0}, "on_each_pair's_order": {"agree": 3, "disagree": 0}}, "r²SCAN against r²SCAN+rVV10": {"on_each_member's_sign": {"agree": 3, "disagree": 0}, "on_each_pair's_order": {"agree": 3, "disagree": 0}, "mean_difference": 0.4, "mean_absolute_difference_as_percent_of_the_mean_size": 1.9, "mean_absolute_difference_in_changes_between_members_as_percent_of_their_mean_size": 0.0}, "PBEsol against r²SCAN+rVV10": {"on_each_member's_sign": {"agree": 3, "disagree": 0}, "on_each_pair's_order": {"agree": 3, "disagree": 0}, "mean_difference": 0.9, "mean_absolute_difference_as_percent_of_the_mean_size": 4.3, "mean_absolute_difference_in_changes_between_members_as_percent_of_their_mean_size": 6.9}, "LDA against r²SCAN+rVV10": {"on_each_member's_sign": {"agree": 3, "disagree": 0}, "on_each_pair's_order": {"agree": 3, "disagree": 0}, "mean_difference": -0.333, "mean_absolute_difference_as_percent_of_the_mean_size": 1.6, "mean_absolute_difference_in_changes_between_members_as_percent_of_their_mean_size": 24.1}}}]}